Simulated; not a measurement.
{"formula": "Ca3Pd8Ag", "space_group": "R3m", "property": "Bader charges", "method": {"name": "r²SCAN, with Bader's analysis of the density", "program": "our DFT code", "known_error": "In our tests on over 100 crystals, our DFT code's and VASP's mean charges of an element differed by 0.01 e in the median, and by about 0.3 e at most, in perchlorates, where our DFT code's match a calculation with all the electrons."}, "notes": ["Sites are numbered by element in the order of the structure's list, and are given only where an element's atoms differ by 0.05 e or more.", "A Bader charge is not an oxidation state: in a salt it's usually smaller, and in an alloy it also counts how the atoms share the space.", "Our own script averages the atoms' charges, and gives any maximum of the density on a bond between two like atoms of a non-metal or metalloid to those atoms.", "Electrons between the atoms, as in an electride, count as an atom's unless the density has a maximum there."], "structure": {"cell": {"a": 5.366, "c": 26.297}, "sites": [["Ca", "3a", 0, 0, 0], ["Ca", "3a", 0, 0, 0.1293], ["Ca", "3a", 0, 0, 0.5131], ["Pd", "3a", 0, 0, 0.3175], ["Pd", "3a", 0, 0, 0.8176], ["Pd", "9b", 0.1669, 0.8331, 0.4005], ["Pd", "9b", 0.1669, 0.8331, 0.9014], ["Ag", "3a", 0, 0, 0.6343]], "relaxed_in": "r²SCAN", "starting_structure": "a calculated one from the Open Quantum Materials Database"}, "values": {"mean_charges_e": {"Ca": 1.4, "Pd": -0.52, "Ag": -0.01}, "charges_of_unlike_sites_e": {"Pd1": -0.39, "Pd2": -0.65, "Pd3": -0.55, "Pd4": -0.5}, "mean_basin_volumes_Å3": {"Ca": 13.2, "Pd": 19.9, "Ag": 20.1}}, "ground_state": {"method": "r²SCAN", "program": "our DFT code", "energy_above_hull_meV_per_atom": 0, "magnetic_order": "none"}, "run_times": {"this_property": ["Our DFT code, r²SCAN single point with Bader charges (12 atoms, 500 k-points): 56 s on 4 vCPUs (AMD EPYC)."]}}